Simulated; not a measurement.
{"formula": "Cs3Ag2O4", "space_group": "Cmcm", "property": "electric field gradients and quadrupole couplings", "method": {"name": "r²SCAN", "program": "dft", "known_error": "In our tests on 74 crystals, none a known magnet or with a U, 83 quadrupole couplings lay typically 10% from the measured ones, but small ones can be far off, and in four salts with nearly degenerate d orbitals Fe's Mössbauer splittings were mostly 1.6 to 3 times too large."}, "notes": ["The gradients are for atoms at rest. Vzz is the tensor's principal value of largest size. A coupling is the size of eQVzz/h, for the isotope's tabulated quadrupole moment Q (Stone, IAEA, INDC(NDS)-0833, 2021). A site's number counts its element's sites in the structure's order.", "The gradients are those of the magnetic state, whose order, uneven filling of the orbitals or slight distortion can give a site a gradient or an asymmetry that the structure's symmetry forbids. Where it makes a site's atoms differ, the largest is given. An NQR line leaves out the hyperfine field of that order, which would split it.", "The remaining notes are on the crystal's structure and ground state.", "r²SCAN can choose the wrong magnetic order, or give one to a crystal that really has none."], "caution": "Some of these results are doubtful; see the notes after them.", "structure": {"cell": {"a": 6.588, "b": 10.344, "c": 12.054}, "sites": [["Cs", "4c", 0, 0.3052, 0.25], ["Cs", "8f", 0, 0.3451, 0.5742], ["Ag", "4a", 0, 0, 0], ["Ag", "4c", 0, 0.9397, 0.25], ["O", "16h", 0.2063, 0.0638, 0.6102]], "relaxed_in": "r²SCAN", "starting_structure": "a guess, made by putting other elements into another crystal's structure, and relaxing or resizing it with learned potentials"}, "values": {"sites": {"Cs1": {"Vzz_1e21_V_per_m2": -5.03, "asymmetry": 0.84, "isotope": "133Cs", "quadrupole_coupling_size_MHz": 0.417, "highest_NQR_line_MHz": 0.083}, "Cs2": {"Vzz_1e21_V_per_m2": 13.8, "asymmetry": 0.76, "isotope": "133Cs", "quadrupole_coupling_size_MHz": 1.14, "highest_NQR_line_MHz": 0.23}, "Ag1": {"Vzz_1e21_V_per_m2": 4.64, "asymmetry": 0.8}, "Ag2": {"Vzz_1e21_V_per_m2": 14.2, "asymmetry": 0.55}, "O": {"Vzz_1e21_V_per_m2": -10.6, "asymmetry": 0.77, "Vzz_axis": "at 87° to its shortest bond (to Ag)", "isotope": "17O", "quadrupole_coupling_size_MHz": 6.54, "highest_NQR_line_MHz": 1.8}}}, "ground_state": {"method": "r²SCAN", "program": "dft", "energy_above_hull_meV_per_atom": 0, "magnetic_order": "antiferromagnetic"}, "notes_on_the_results": {"notes": ["By Löwdin's projections, O's p orbital along the axis of Vzz holds 1.81 electrons, and the two across it 1.56 each on average. These counts move charge from anions to cations, so they compare only between sites with like neighbours, and to about 0.03 electron. In our tests such counts followed large changes of a gradient, but not always those of about 10%.", "Where the asymmetry is near 1, Vzz's sign and axis say little.", "The remaining notes are on the crystal's structure and ground state.", "Without a U, the gap in r²SCAN of a compound with moments on an open d shell can be several times too narrow."]}, "run_times": {"this_property": ["r²SCAN single point with electric field gradients (18 atoms, 108 k-points, spin-polarised): 78 s on 16 vCPUs (Intel Xeon).", "r²SCAN single point (18 atoms, 108 k-points, spin-polarised): 60 s on 16 vCPUs (AMD EPYC).", "Together these used 37 vCPU-minutes."]}}